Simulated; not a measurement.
{"formula": "Zr6WTe2", "space_group": "P-62m", "property": "magnetic moments under pressure", "method": {"name": "r²SCAN, from cells of slightly less and more volume with the shape and atoms relaxed, at 0 K", "program": "dft", "known_error": "In our tests of r²SCAN on three strongly magnetic metals, the net moment's fall with pressure was within 12% of the measured one in two of them, but three times too small in YFe₂, and in 29 crystals whose d ln m/d ln V was 1 or more, another meta-GGA found no magnetic order in half, and typically differed by a factor of two in the rest."}, "notes": ["The values leave out spin–orbit coupling."], "caution": "Some of these results are doubtful; see the notes after them.", "structure": {"cell": {"a": 7.898, "c": 3.682}, "sites": [["Zr", "3f", 0.4026, 0, 0], ["Zr", "3g", 0.748, 0, 0.5], ["W", "1a", 0, 0, 0], ["Te", "2d", "1/3", "2/3", 0.5]], "relaxed_in": "r²SCAN", "starting_structure": "a calculated one from the Open Quantum Materials Database"}, "values": {"log_moment_slope_with_log_volume": 0.06, "hydrostatic_bulk_modulus_GPa": 116}, "ground_state": {"method": "r²SCAN", "program": "dft", "energy_above_hull_meV_per_atom": 83, "magnetic_order": "ferromagnetic", "kind_of_order_is_decided_in_this_method": false}, "notes_on_the_results": {"notes": ["With 2% less and more volume (steps of 0.02 in ln V), and the shape and atoms relaxed, in the same magnetic order, the pressure changes by +2.42 and −2.23 GPa, which is a bulk modulus of 116 GPa. Each 1% of volume changes a by 0.31% and c by 0.38%.", "The integral of the spin density's size, which is 0.14 μB per atom, changes by +0.01% when squeezed and by +0.24% when stretched, so d ln m/d ln V is 0.06. The net moment changes by +0.004 and −0.001 μB per formula unit.", "Its elastic constants didn't settle whether the structure is mechanically stable, and these results are for it with its symmetry kept.", "The remaining notes are on the crystal's structure and ground state.", "The magnetic order is undecided, since the lowest states are too close to rank with confidence. DFT often gives a metal weak moments that the real one lacks, so this one's may not be real."]}, "run_times": {"this_property": ["r²SCAN relaxation in a fixed cell, 7 runs (9 atoms, 686 k-points, spin-polarised): from 24 s (2 steps) to 71 s (4 steps) on 16 vCPUs, summing to 5.0 min."]}}